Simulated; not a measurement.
{"formula": "TlIrIO6", "space_group": "P312", "property": "refractive index and optical absorption", "method": {"name": "r²SCAN by independent particles, moved to HSE06's gap, without excitons, local fields, phonons or spin–orbit coupling", "program": "dft", "known_error": "We have no test on magnets, and in our tests on 54 other crystals with direct gaps over 1.2 eV, it missed the refractive index measured below the gap by 3% on average."}, "notes": ["Spin–orbit coupling, which is left out, may change the gap and this spectrum.", "The onsets share the error of HSE06's gap. In our one test on a magnet of a 4d or 5d metal HSE06's gap was about 2 eV wider than the measured one, and in 44 magnetic insulators of 3d metals it missed by 0.7 eV on average.", "The remaining notes are on the crystal's structure and ground state.", "The magnetic orders were compared without spin–orbit coupling, which is strong on Ir, and can change which is lowest.", "r²SCAN can choose the wrong magnetic order, or give one to a crystal that really has none."], "caution": "Some of these results are doubtful; see the notes after them.", "structure": {"cell": {"a": 5.228, "c": 6.205}, "sites": [["Tl", "1a", 0, 0, 0], ["Ir", "1d", "1/3", "2/3", 0.5], ["I", "1f", "2/3", "1/3", 0.5], ["O", "6l", 0.3781, 0.0072, 0.6732]], "relaxed_in": "r²SCAN", "starting_structure": "a calculated one, made by putting other elements into a structure from the Materials Project or the Crystallography Open Database and relaxing it with the learned potential PET-OMat"}, "values": {"refractive_index_at_long_wavelengths": 2.39, "electronic_permittivity": 5.71, "refractive_index_at_589_nm": 2.21, "refractive_index_at_589_nm_by_polarisation": {"across c": 2.25, "along c": 2.15}, "birefringence_at_long_wavelengths": 0.393, "birefringence_at_589_nm": 0.226, "abbe_number": null, "onset_of_direct_absorption_at_1_per_μm_eV": 1.58, "onset_above_band_gap_eV": 0.04, "onset_of_direct_absorption_at_10_per_μm_eV": 1.78, "direct_absorption_at_589_nm_per_μm": 13, "efficiency_of_an_ideal_solar_cell_0.5_μm_thick_by_direct_absorption_percent": 29.5}, "ground_state": {"method": "r²SCAN", "program": "dft", "energy_above_hull_meV_per_atom": 102, "magnetic_order": "antiferromagnetic"}, "notes_on_the_results": {"notes": ["Every transition is moved up by 1.09 eV, which makes the least direct gap 1.58 eV, as in HSE06. The band gap in HSE06 is 1.54 eV, and without phonons nothing is absorbed between the two.", "The transition across r²SCAN's least direct gap is weak: its Kane energy 2|p|²/m is 0.01 eV, as a mean over polarisations (0.02 across c and 0.01 along c). No transition at that point up to 3.0 eV higher has a mean Kane energy of 1 eV.", "Some polarisation reaches 1 per μm at 1.58 eV, and at 1.78 eV all of them do, a spread of 0.20 eV. By axis, it is first reached at 1.58 eV across c and 1.78 eV along c.", "Up to 9 eV, the mean ε₂, smoothed by 0.1 eV, has 5 peaks, of which the lowest in energy and the most prominent are 3.7 at 1.9 eV, 4.7 at 3.3 eV, 3.2 at 4.3 eV and 5.7 at 7.4 eV.", "Light of 589 nm lies above the direct gap, so the index there is the real part of a complex one, which we haven't tested and which can change fast with the wavelength. The mean index doesn't rise from 656 nm to 486, where it is 2.34 and 2.10, so it has no Abbe number.", "Sunlight (AM1.5G) offers 27.7 mA/cm² above the band gap of 1.54 eV, of which a film 500 nm thick on a mirror, with no reflection at its front, absorbs 25.9. With only the radiative loss of a perfect absorber with that gap, a film's efficiency would be 29.5%. That is as uncertain as the absorption near the edge.", "The shift exceeds the gap that it corrects, so the strength of the absorption near the edge is uncertain. Where that absorption is strong, the index is uncertain too, even at long wavelengths. In a magnet one shift for all transitions is crude, and those within an ion's own shell, which colour many such crystals, are missing. Its magnetic order, with its orbitals, has less symmetry than the given structure, and so adds to any difference between polarisations. Domains, or warmth, would average that part out. With Tl, spin–orbit coupling could lower the edge by anything from almost nothing to about 1.2 eV, and no value from this spectrum is corrected for that. If p, d or f levels of Tl, Ir and I form a band edge, spin–orbit coupling mixes them, which can brighten a weak or forbidden transition, though not one that parity forbids, and can shrink the spread between polarisations.", "The order of its spins splits polarisations that the given structure makes alike, so the spread of the onsets is unsure, and the birefringence may owe something to that order.", "The remaining notes are on the crystal's structure and ground state.", "A distortion to a lower symmetry strains the crystal by up to 1.8% and shifts atoms by up to 0.06 Å, which is averaged out in the structure that is given.", "Without a U, the gap in r²SCAN of a compound with moments on an open d shell can be several times too narrow."]}, "run_times": {"this_property": ["HSE06 single point with band energies (18 atoms, 30 k-points, bands at 4 k-points, spin-polarised): 86 s on 16 vCPUs (Intel Xeon).", "r²SCAN single point with independent-particle optics (18 atoms, 147 k-points, 154 bands, k·p interpolation between the k-points, spin-polarised): 2.1 min on 16 vCPUs (Intel Xeon).", "r²SCAN single point with independent-particle optics (18 atoms, 147 k-points, 1 k-point for the optics, 32 empty bands, spin-polarised): 77 s on 16 vCPUs (Intel Xeon).", "Together these used 77 vCPU-minutes."]}}